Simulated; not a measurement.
{"formula": "Bi2Fe4O9", "space_group": "Pbam", "property": "relaxed structure and ground state", "method": {"name": "LDA", "program": "dft", "in_general": "The crystal is relaxed with density functional theory in a plane-wave PAW code, using LDA, the local density approximation, with spin. DFT starts from a learned potential's guess (PET-MAD or PET-OMat) where that lies near the starting structure, and from the starting structure too where the guess goes far. A few collinear magnetic orders are tried wherever a moment survives, and the relaxation keeps the starting symmetry unless such an order lowers it. All this is at 0 K, for perfectly ordered crystals, without zero-point energy, spin–orbit coupling, a Hubbard U or long-range dispersion forces.", "caveats": ["The ground state's runs didn't search the filling of the open d or f shell, so a state of lower energy, perhaps with a gap, may have been missed.", "Its PAW files were made for PBE, and in tests two programs' LDA formation energies typically differed by 0.01 eV per atom, and by 0.02 in oxides."]}, "structure": {"cell": {"a": 7.523, "b": 8.178, "c": 5.762}, "sites": [["Bi", "4g", 0.1569, 0.3349, 0], ["Fe", "4e", 0, 0, 0.2544], ["Fe", "4h", 0.1519, 0.6641, 0.5], ["O", "2d", 0, 0.5, 0.5], ["O", "4g", 0.1472, 0.0707, 0], ["O", "4h", 0.1243, 0.0821, 0.5], ["O", "8i", 0.1277, 0.8006, 0.2408]], "relaxed_in": "LDA", "starting_structure": "a measured one from the Crystallography Open Database", "before_relaxation": {"space_group": "Pbam", "cell": {"a": 7.905, "b": 8.428, "c": 6.005}, "sites": [["Bi", "4g", 0.1761, 0.3285, 0], ["Fe", "4e", 0, 0, 0.257], ["Fe", "4h", 0.149, 0.666, 0.5], ["O", "2d", 0, 0.5, 0.5], ["O", "4g", 0.143, 0.085, 0], ["O", "4h", 0.137, 0.082, 0.5], ["O", "8i", 0.127, 0.802, 0.243]]}}, "values": {"volume_Å3_per_atom": 11.82, "density_g_per_cm3": 7.36, "formation_energy_eV_per_atom": -1.426, "band_gap_eV": 0.0, "magnetic_order": "antiferromagnetic", "net_spin_moment_μB_per_formula_unit": 0.0, "largest_atomic_spin_moment_μB": 2.91}, "measured": ["Measured at an unlisted temperature: a = 7.905 Å, b = 8.428 Å and c = 6.005 Å (Niizeki and Wachi, Zeitschrift für Kristallographie 127, 173, 1968; COD 9008148). The relaxed volume is 11.4% smaller. In the measured cell, the relaxed fractional coordinates put every atom within 0.17 Å of its measured place."], "notes_on_the_results": {"notes": ["Relaxed Bi₂Fe₄O₉: space group Pbam, 30 atoms in the primitive cell, 11.82 Å³ per atom, 7.36 g/cm³", "Neighbours: Bi has 6 O (3 at 2.15 to 2.16, 1 at 2.43 and 2 at 2.78 Å). Fe1 has 6 O (2 at 1.82, 2 at 1.89 and 2 at 1.93 Å) [FeO₆ octahedron, angles 78 to 101°]. Fe2 has 4 O (1 at 1.76, 1 at 1.81 and 2 at 1.87 Å) [FeO₄ tetrahedron, angles 106 to 113°]. O1 has 2 Fe at 1.76 Å (180° apart). O2 has 2 Fe at 1.93 Å (99° apart) and 2 Bi at 2.16 and 2.43 Å. O3 has 3 Fe (1 at 1.81 and 2 at 1.82 Å). O4 has 2 Fe at 1.87 and 1.89 Å (122° apart) and 2 Bi at 2.15 and 2.78 Å. The shortest Fe–Fe distance is 2.83 Å, Bi–Fe 3.26 Å and Bi–Bi 3.59 Å.", "DFT ends in this structure both from the starting structure and from a learned potential's guess.", "Formation energy: −1.426 eV per atom, from rhombohedral Bi (space group R-3m), hcp Fe (space group P6_3/mmc; LDA puts this form 160 meV per atom lower than bcc Fe) and O₂ molecules.", "Magnetism: antiferromagnetic, with no net moment. Spins are parallel out to 2.93 Å, and opposed in all of the Fe1–Fe2 pairs at 3.27 Å and in half at 3.29 Å. The spins form (100) layers 1.1 to 1.5 Å apart, two up and two down. The pairs that O bridges at over 140° are Fe–O–Fe at 3.53 Å (180°), all opposed. The moments within atomic spheres, whose radii are about 0.4 of each atom's shortest bond and so grow with it, are Fe1 ±0.76, Fe2 ±2.90, O3 ±0.04, O4 ±0.11 μB.", "This is the lowest state found from 52 collinear starts. On the structure relaxed from parallel spins, rougher runs with fewer k-points give the states these energies in meV per Fe, by the share of Fe2–Fe2 pairs that are opposed: this order (all at 3.60 Å, half at 4.06 Å and none at 5.68 Å), −91; all at 3.60 Å, none at 4.06 Å and all at 5.68 Å, −66; all at 3.60 Å, all at 4.06 Å and all at 5.68 Å, −64; all at 3.60 Å, none at 4.06 Å and none at 5.68 Å, −62; parallel on Fe2 with Fe1 opposed, 0. With each relaxed and with the full k-points, this state lies 106 meV per Fe below the state whose large Fe spins are parallel. The list leaves out further states, from −62 up.", "Band gap (LDA): none, or under 0.05 eV, as the valence and conduction bands touch or nearly do. The density of states at the Fermi level, averaged over about 0.1 eV, is 0.60 per eV per atom."]}, "run_times": {"this_calculation": ["The learned potential PET-OMat, first guess at the structure, which DFT may not use (30 atoms): 10 s on 4 vCPUs (AMD EPYC).", "LDA single point, 12 runs (30 atoms): from 10 s (48 k-points, light settings) to 36 s (48 k-points, spin-polarised, light settings) on 4 vCPUs (AMD EPYC), summing to 5.0 min.", "LDA single point, 33 runs (spin-polarised): from 8 s (30 atoms, 54 k-points, light settings) to 3.3 min (30 atoms, 240 k-points) on 16 vCPUs, summing to 16 min.", "LDA relaxation, 2 runs (30 atoms, spin-polarised): 5.7 min (48 k-points, 13 steps) and 11 min (120 k-points, 18 steps) on 16 vCPUs (AMD EPYC).", "LDA single point, 16 runs (spin-polarised, light settings): from 32 s (30 atoms, 48 k-points) to 3.8 min (60 atoms, 24 k-points) on 16 vCPUs, summing to 38 min.", "LDA single point, with its SCF unconverged, 2 runs (30 atoms, 48 k-points, spin-polarised, light settings): 5.3 min each on 4 vCPUs (AMD EPYC).", "LDA relaxation, 8 runs: from 28 s (30 atoms, 120 k-points, 15 steps) to 9.2 min (30 atoms, 120 k-points, spin-polarised, 19 steps) on 16 vCPUs, summing to 20 min.", "LDA single point with band energies (60 atoms, 120 k-points, bands at 84 k-points, spin-polarised): 4.2 min on 16 vCPUs (AMD EPYC).", "Together these used 26 vCPU-hours."]}}